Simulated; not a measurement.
{"formula": "Mn2Fe2Ni2GaAl", "space_group": "P-4m2", "property": "optical response and colour of a metal", "method": {"name": "r²SCAN", "program": "dft", "known_error": "In our tests on 21 metals, its reflectance near 633 nm missed the measured one by 4 percentage points in the median, but by 19 to 28 in copper, TiN and AuAl₂, and in an earlier test by 38 in VN."}, "notes": ["The spectrum is that of independent particles, without local fields or spin–orbit coupling. The free electrons' damping isn't calculated, but taken as 0.1 eV. The transitions between bands are smeared by 0.1 eV, and their lifetimes, which would smooth peaks and dips, are left out.", "A reflectance is a flat surface's at normal incidence, and the colour is that of its mirror reflection in daylight. They and ε are means over polarisations. The film is free-standing and has that mean ε, and the sunlight is AM1.5G. The sphere is far smaller than the wavelength, and a value for a range is a mean over photon energy.", "These are the figures of the magnetic order that is given, and can change much with that order. The plasma energy and colour can be far off if the moments are false. Its magnetic order, with its orbitals, has less symmetry than the structure, and so adds to any difference between polarisations. Domains, or warmth, would average that part out.", "The lowest plasmon is taken as the first energy at which ε₁ rises through zero with an ε₂ under 2, or under 5 if that zero is sharp. The strongest peak of energy loss can lie far higher. Over 8 eV ε₁ often grazes zero, so the plasmon can be many eV wide, and another zero could have counted. Its energy hasn't been tested against measurement.", "The remaining notes are on the crystal's structure and ground state.", "r²SCAN puts the magnetic metals Cr, Fe and Co too low in energy beside many of their compounds, so one that has been made can seem unstable, most of all where that element is among its competing phases.", "A non-collinear magnetic order, of which none was calculated, may be lower.", "r²SCAN can give a metal moments that are too large, or that the real one lacks, and can choose the wrong order."], "caution": "The crystal's structure or ground state is in some doubt; see the notes after the results.", "values": {"unscreened_plasma_energy_of_free_electrons_eV": 3.52, "polarisation_of_plasmon_and_onset": "none, as they are those of the mean ε", "lowest_plasmon_eV": 16.41, "interband_onset_eV": null, "reflectance_percent": {"450 nm": 52, "550 nm": 51, "633 nm": 53, "650 nm": 54}, "permittivity_at_633_nm": {"ε1": 0.76, "ε2": 20}, "interband_ε2": {"0.5 eV": 68, "0.75 eV": 44, "1 eV": 35, "1.25 eV": 24, "1.5 eV": 23, "2 eV": 19, "3 eV": 15, "5 eV": 7.2}, "colour_CIELAB": {"L*": 77, "a*": 1, "b*": 0, "C*": 1}, "sunlight_absorbed_by_an_opaque_piece_percent": 43, "daylight_through_a_10_nm_film_percent": 23, "width_of_hyperbolic_range_eV": 0.0, "absorption_of_a_small_sphere_in_water_um2_per_um3": {"400 to 700 nm": 14, "700 to 1350 nm": 5.4}, "mean_interband_ε2_from_800_to_2500_nm": 37}, "structure": {"cell": {"a": 4.068, "c": 5.806}, "sites": [["Mn", "1a", 0, 0, 0], ["Mn", "1c", 0.5, 0.5, 0.5], ["Fe", "2g", 0, 0.5, 0.2496], ["Ni", "2g", 0, 0.5, 0.7484], ["Ga", "1b", 0.5, 0.5, 0], ["Al", "1d", 0, 0, 0.5]], "relaxed_in": "r²SCAN", "starting_structure": "a calculated one from the Open Quantum Materials Database"}, "ground_state": {"method": "r²SCAN", "program": "dft", "energy_above_hull_meV_per_atom": 112, "magnetic_order": "ferrimagnetic"}, "notes_on_the_results": {"notes": ["The mean ε₁ first rises through zero at 1.31 eV, but with an ε₂ of 24 that is too damped to count as a plasmon. The lowest zero that is sharp, or has little loss, is the plasmon at 16.41 eV.", "The mean ε₂ of the transitions between bands is already over 1 at 0.3 eV, the lowest energy that is looked at, so no onset is given. A clear window, in which it stays under 1 just above the plasmon, is looked for only where the plasmon lies under 5 eV.", "At 633 nm, by axis, ε is 0.55 + 20i across c and 1.2 + 21i along c.", "The absorption of a small sphere of it in water has no strong, clear peak between 0.5 and 5 eV, but rises to 61 μm² per μm³ by 5 eV. The sphere's plasmon needs ε₁ near −3.5 and a small ε₂.", "From 5.47 eV to 5.82 eV, ε₁ is negative for one polarisation and positive for another, and that is the widest of several such stretches. But to count as hyperbolic it has to be larger in size than ε₂ in both, and no such range is 0.05 eV wide. Within that stretch it comes nearest at 5.56 eV, where ε is 0.06 + 6.9i across c and −0.44 + 6.9i along c.", "The remaining notes are on the crystal's structure and ground state.", "In its magnetic order, a distortion shifts atoms by up to 0.05 Å, which is averaged out in the structure that is given."]}, "run_times": {"this_property": ["r²SCAN single point with independent-particle optics (8 atoms, 864 k-points, 125 bands, k·p interpolation between the k-points, spin-polarised): 2.0 min on 16 vCPUs (AMD EPYC)."]}}